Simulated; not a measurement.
{"formula": "C4H8AgNO2S", "space_group": "P2_12_12_1", "property": "Bader charges", "method": {"name": "r²SCAN+rVV10, with Bader's analysis of the density", "program": "our DFT code", "known_error": "In our tests on over 100 crystals, our DFT code's and VASP's mean charges of an element differed by 0.01 e in the median, and by about 0.3 e at most, in perchlorates, where our DFT code's match a calculation with all the electrons."}, "notes": ["Sites are numbered by element in the order of the structure's list, and are given only where an element's atoms differ by 0.05 e or more.", "A Bader charge is not an oxidation state: in a salt it's usually smaller, and in an alloy it also counts how the atoms share the space.", "Our own script averages the atoms' charges, and gives any maximum of the density on a bond between two like atoms of a non-metal or metalloid to those atoms.", "The remaining notes are on the crystal's structure and ground state.", "r²SCAN+rVV10 puts Cu's and Ag's filled d levels too high, so such a compound's gap is typically 0.6 to 1.1 eV too narrow, and can close."], "values": {"mean_charges_e": {"Ag": 0.58, "C": 0.46, "O": -1.26, "N": -1.11, "H": 0.16, "S": -0.02}, "charges_of_unlike_sites_e": {"C1": -0.16, "C2": 1.72, "C3": 0.37, "C4": -0.11, "H1": 0.07, "H2": 0.05, "H3": 0.05, "H4": 0.44, "H5": 0.07, "H6": 0.07, "H7": 0.08, "H8": 0.43}, "mean_basin_volumes_Å3": {"Ag": 21.8, "C": 7.5, "O": 15.7, "N": 12.0, "H": 5.1, "S": 23.6}}, "structure": {"cell": {"a": 5.01, "b": 5.61, "c": 22.752}, "sites": [["Ag", "4a", -0.0189, 0.1033, 0.3318], ["C", "4a", 0.0313, 0.9169, 0.9579], ["C", "4a", 0.0268, 0.0357, 0.6762], ["C", "4a", 0.1056, 0.3, 0.8425], ["C", "4a", 0.2036, 0.3337, 0.9056], ["O", "4a", 0.0956, 0.6791, 0.7921], ["O", "4a", 0.2389, 0.9339, 0.1552], ["N", "4a", 0.1764, 0.7712, 0.3037], ["H", "4a", 0.0405, 0.3975, 0.9332], ["H", "4a", 0.0831, 0.7673, 0.9863], ["H", "4a", 0.0488, 0.6613, 0.659], ["H", "4a", 0.038, 0.6378, 0.3027], ["H", "4a", 0.0688, 0.3501, 0.5813], ["H", "4a", 0.099, 0.5395, 0.5184], ["H", "4a", 0.134, 0.536, 0.4061], ["H", "4a", 0.2459, 0.2127, 0.7625], ["S", "4a", 0.162, 0.9307, 0.4404]], "relaxed_in": "r²SCAN+rVV10", "starting_structure": "a measured one from the Crystallography Open Database"}, "ground_state": {"method": "r²SCAN+rVV10", "program": "our DFT code", "energy_above_hull_meV_per_atom": 172, "magnetic_order": "none"}, "run_times": {"this_property": ["Our DFT code, r²SCAN+rVV10 single point with Bader charges (68 atoms, 60 k-points): 44 s on 16 vCPUs (AMD EPYC)."]}}